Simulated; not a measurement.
{"series": "the O 1s line of O that is bonded to one Al and one Ga at an interface, from that of the amorphous Al₂O₃ there, by the stack", "what_changes": "the stack, and the atom's own place and strain", "about": "These values are gathered from the members' own records, and the series may have further members that aren't given here. A pair of members is compared in the methods that have both. The methods disagree on it if two put it in opposite orders, each by more than any stated margin, and it's otherwise too close to tell if one is within that margin. Signs are counted likewise. A percentage is null where the mean size is within the margin. Agreement between methods doesn't show that they're right.", "quantities": [{"quantity": "its shift, in eV", "methods_and_checks": [{"for": ["O118 in a stack of Al₂O₃ on cation-terminated In₀.₅Ga₀.₅As(001), 0.1 Å into the amorphous Al₂O₃ from interface 2"], "about": "XPS binding energies by ΔSCF in VASP 6.6.1, with plane waves to 420 eV and PAW potentials, in the screened hybrid HSE06, the meta-GGA r²SCAN and the GGA PBEsol, each self-consistent. A binding energy is the total energy with one core electron taken from one atom, less the ground state's, with the atoms held. The valence electrons relax about the hole. The hole is spherical and has no spin, and the other core electrons are frozen, so there are no multiplets, spin–orbit splittings, satellites or widths. The structures were relaxed beforehand in our DFT code's HSE06. The runs have the one k-point (¼, ¼, ¼). The electron leaves the cell, and the hole's periodic images are removed by this study's own solution of Komsa and Pasquarello's model, with the layers' calculated optical permittivities. That leaves a lone hole at its nearest interface, with the thick layer on each side going on for ever, and with any layer of under 8.5 Å between them as it is. No layer has free carriers. Each binding energy is calculated as a difference from the same line in a gas, and put on an absolute scale by the measured O 1s at 539.9 eV in H₂O (as given in Huang, J. Chem. Theory Comput., 20, 7990, 2024). A shift uses no measured value. The valence edge of In₀.₅Ga₀.₅As is its bulk's, at the layer's middle in the clean stack, in each functional's own bands, and a crystal's includes spin–orbit coupling. Its distance from this cell's last filled level is our DFT code's, with r²SCAN's for PBEsol. A measurement from the Fermi level is higher by that level's height over the edge. Against measurements, this study's HSE06 values (r²SCAN's at metals) were off on average by 0.32 eV (28.4%) in 55 shifts of atoms at interfaces or defects (with the right sign in 50 of the 51 of 0.3 eV or more), 0.33 eV (12.1%) in 16 shifts between layers (with the right sign in 16 of the 16 of 0.3 eV or more) and 0.42 eV (42% of a typical shift of 1 eV) in 38 lines counted from another element's or from a metal's Fermi level. Our marks are 25% with nine right signs in ten for each of the first two groups, and 0.5 eV for the third. By those, the first misses. Without GeO₂'s values, whose miss led us to change Ge's PAW file, the first group was 0.29 eV (26.6%) off, and the first misses. 49 more measured values have no calculated one. A measured peak's assignment to a bonding is itself often inferred, and some were measured on another shell, as Ga's and Ge's 3d. Of the shifts in the first two groups, O's 12 were 0.50 eV (32.1%) off. As a test of the frozen core, HSE06's shifts between gas molecules were set against all-electron ΔSCF in PySCF: O 1s was, on average over 15 shifts, 0.02 eV (1%) off. Each value is one atom's, in one small model, and atoms of one bonding differ by a few tenths of an eV in a glass. The core is frozen but for the hole."}, {"for": ["O122 in a stack of Al₂O₃ on Ga-terminated GaAs(001), 0.4 Å into the GaAs from interface 2"], "about": "XPS binding energies by ΔSCF in VASP 6.6.1, with plane waves to 420 eV and PAW potentials, in the screened hybrid HSE06, the meta-GGA r²SCAN and the GGA PBEsol, each self-consistent. A binding energy is the total energy with one core electron taken from one atom, less the ground state's, with the atoms held. The valence electrons relax about the hole. The hole is spherical and has no spin, and the other core electrons are frozen, so there are no multiplets, spin–orbit splittings, satellites or widths. The structures were relaxed beforehand in our DFT code's HSE06. The runs have the one k-point (¼, ¼, ¼). The electron leaves the cell, and the hole's periodic images are removed by this study's own solution of Komsa and Pasquarello's model, with the layers' calculated optical permittivities. That leaves a lone hole at its nearest interface, with the thick layer on each side going on for ever, and with any layer of under 8.5 Å between them as it is. No layer has free carriers. Each binding energy is calculated as a difference from the same line in a gas, and put on an absolute scale by the measured O 1s at 539.9 eV in H₂O (as given in Huang, J. Chem. Theory Comput., 20, 7990, 2024). A shift uses no measured value. The valence edge of GaAs is its bulk's, at the layer's middle in the clean stack, in each functional's own bands, and a crystal's includes spin–orbit coupling. Its distance from this cell's last filled level is our DFT code's, with r²SCAN's for PBEsol. A measurement from the Fermi level is higher by that level's height over the edge. Against measurements, this study's HSE06 values (r²SCAN's at metals) were off on average by 0.32 eV (28.4%) in 55 shifts of atoms at interfaces or defects (with the right sign in 50 of the 51 of 0.3 eV or more), 0.33 eV (12.1%) in 16 shifts between layers (with the right sign in 16 of the 16 of 0.3 eV or more) and 0.42 eV (42% of a typical shift of 1 eV) in 38 lines counted from another element's or from a metal's Fermi level. Our marks are 25% with nine right signs in ten for each of the first two groups, and 0.5 eV for the third. By those, the first misses. Without GeO₂'s values, whose miss led us to change Ge's PAW file, the first group was 0.29 eV (26.6%) off, and the first misses. 49 more measured values have no calculated one. A measured peak's assignment to a bonding is itself often inferred, and some were measured on another shell, as Ga's and Ge's 3d. Of the shifts in the first two groups, O's 12 were 0.50 eV (32.1%) off. As a test of the frozen core, HSE06's shifts between gas molecules were set against all-electron ΔSCF in PySCF: O 1s was, on average over 15 shifts, 0.02 eV (1%) off. Each value is one atom's, in one small model, and atoms of one bonding differ by a few tenths of an eV in a glass. The core is frozen but for the hole."}, {"for": ["O155 in a stack of Al₂O₃ on GaN(0001), 0.9 Å into the amorphous Al₂O₃ from interface 1"], "about": "XPS binding energies by ΔSCF in VASP 6.6.1, with plane waves to 420 eV and PAW potentials, in the screened hybrid HSE06, the meta-GGA r²SCAN and the GGA PBEsol, each self-consistent. A binding energy is the total energy with one core electron taken from one atom, less the ground state's, with the atoms held. The valence electrons relax about the hole. The hole is spherical and has no spin, and the other core electrons are frozen, so there are no multiplets, spin–orbit splittings, satellites or widths. The structures were relaxed beforehand in our DFT code's HSE06. The runs have the one k-point (¼, ¼, ¼). The electron leaves the cell, and the hole's periodic images are removed by this study's own solution of Komsa and Pasquarello's model, with the layers' calculated optical permittivities. That leaves a lone hole at its nearest interface, with the thick layer on each side going on for ever, and with any layer of under 8.5 Å between them as it is. No layer has free carriers. Each binding energy is calculated as a difference from the same line in a gas, and put on an absolute scale by the measured O 1s at 539.9 eV in H₂O (as given in Huang, J. Chem. Theory Comput., 20, 7990, 2024). A shift uses no measured value. The valence edge of GaN is its bulk's, at the layer's middle in the clean stack, in each functional's own bands, and a crystal's includes spin–orbit coupling. Its distance from this cell's last filled level is our DFT code's, with r²SCAN's for PBEsol. A measurement from the Fermi level is higher by that level's height over the edge. Against measurements, this study's HSE06 values (r²SCAN's at metals) were off on average by 0.32 eV (28.4%) in 55 shifts of atoms at interfaces or defects (with the right sign in 50 of the 51 of 0.3 eV or more), 0.33 eV (12.1%) in 16 shifts between layers (with the right sign in 16 of the 16 of 0.3 eV or more) and 0.42 eV (42% of a typical shift of 1 eV) in 38 lines counted from another element's or from a metal's Fermi level. Our marks are 25% with nine right signs in ten for each of the first two groups, and 0.5 eV for the third. By those, the first misses. Without GeO₂'s values, whose miss led us to change Ge's PAW file, the first group was 0.29 eV (26.6%) off, and the first misses. 49 more measured values have no calculated one. A measured peak's assignment to a bonding is itself often inferred, and some were measured on another shell, as Ga's and Ge's 3d. Of the shifts in the first two groups, O's 12 were 0.50 eV (32.1%) off. As a test of the frozen core, HSE06's shifts between gas molecules were set against all-electron ΔSCF in PySCF: O 1s was, on average over 15 shifts, 0.02 eV (1%) off. Each value is one atom's, in one small model, and atoms of one bonding differ by a few tenths of an eV in a glass. The core is frozen but for the hole."}], "members": [{"member": "O118 in a stack of Al₂O₃ on cation-terminated In₀.₅Ga₀.₅As(001), 0.1 Å into the amorphous Al₂O₃ from interface 2", "note": "The disorder of so small a cell leaves a built-in field of about 0.5 V/nm in the film, in HSE06, which shifts its levels with depth.", "HSE06": -1.63, "r²SCAN": -1.64, "PBEsol": -1.56}, {"member": "O122 in a stack of Al₂O₃ on Ga-terminated GaAs(001), 0.4 Å into the GaAs from interface 2", "HSE06": -2.54, "r²SCAN": -2.56, "PBEsol": -2.43}, {"member": "O155 in a stack of Al₂O₃ on GaN(0001), 0.9 Å into the amorphous Al₂O₃ from interface 1", "note": "The disorder of so small a cell leaves a built-in field of about 0.9 V/nm in the film, in HSE06, which shifts its levels with depth. The Al₂O₃ has partly ordered, following the crystal, with its O in five planes, so it is no true glass, though its band edges are taken as the glass's.", "HSE06": -1.48, "r²SCAN": -1.48, "PBEsol": -1.41}], "agreement": {"margin": 0.1, "all methods": {"on_each_member's_sign": {"agree": 3, "disagree": 0}, "on_each_pair's_order": {"agree": 3, "disagree": 0}}, "r²SCAN against HSE06": {"on_each_member's_sign": {"agree": 3, "disagree": 0}, "on_each_pair's_order": {"agree": 3, "disagree": 0}, "mean_difference": -0.01, "mean_absolute_difference_as_percent_of_the_mean_size": 0.5, "mean_absolute_difference_in_changes_between_members_as_percent_of_their_mean_size": 1.9}, "PBEsol against HSE06": {"on_each_member's_sign": {"agree": 3, "disagree": 0}, "on_each_pair's_order": {"agree": 3, "disagree": 0}, "mean_difference": 0.0833, "mean_absolute_difference_as_percent_of_the_mean_size": 4.4, "mean_absolute_difference_in_changes_between_members_as_percent_of_their_mean_size": 3.8}}}]}